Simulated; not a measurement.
{"formula": "Si2Se3S", "space_group": "Cm", "property": "point defect", "of": {"defect": "Fe on Si's site"}, "method": {"name": "HSE06 supercell at one k-point, with the atoms held where r²SCAN+rVV10 left them after a search in PBEsol, and corrected for its size", "program": "VASP 6.6.1, with our DFT code for the band gap and the permittivities, and pydefect 0.10.1 for the correction", "known_error": "Twelve levels of V to Ni in five semiconductors, none an oxide or halide, lay 0.2 eV too near the valence band on average and up to 0.75."}, "notes": ["Charges from +2 to −4 were calculated, in a supercell of 48 atoms whose images lie 11.5 Å apart. There, at one mean-value k-point, away from Γ, VASP relaxed 42 defect structures with PBEsol, and then, with r²SCAN+rVV10, the best at each charge that the defect held. A relaxation stops, often at its first step in the second functional, once it is predicted to gain under 4 meV more in the first or 8 meV in the second, and that gain is counted. One that runs out of steps may have up to 50 meV left. The size correction (after Kumagai and Oba) uses a static permittivity of 4.0 to 8.8 by axis.", "VASP then ran HSE06 on five of the defect's structures and on the perfect cell, with the atoms held. Those are the states that were stable in r²SCAN or might become so, with any other spin that lay lowest in PBEsol but that neither of the two could hold, and the hybrid hasn't tested any other charge. The valence-band top is the perfect cell's highest level, moved by r²SCAN's step from its k-point to the true top, and the gap of 2.9 eV is HSE06's by our DFT code.", "Only the nearest neighbours are listed, so longer bonds may be left out.", "The remaining notes are on the crystal's structure and ground state.", "The gap in r²SCAN+rVV10 is typically 20 to 30% too narrow, by our tests."], "caution": "Some of these results are doubtful; see the notes after them.", "structure": {"cell": {"a": 11.293, "b": 5.759, "c": 5.856, "beta": 121.02}, "sites": [["Si", "4b", 0, 0.2467, 0], ["Se", "2a", 0.1249, 0, 0.3472], ["Se", "2a", 0.3727, 0, 0.0863], ["Se", "2a", 0.6225, 0, 0.9012], ["S", "2a", 0.8865, 0, 0.6876]], "relaxed_in": "r²SCAN+rVV10", "starting_structure": "a calculated one from the Open Quantum Materials Database"}, "values": {"host_band_gap_eV": 2.89, "stable_charges": [0, -1, -2], "transition_levels": [{"charges": "0/-1", "above_valence_band_eV": 0.77, "below_conduction_band_eV": 2.12}, {"charges": "-1/-2", "above_valence_band_eV": 2.82, "below_conduction_band_eV": 0.08}]}, "ground_state": {"method": "r²SCAN+rVV10", "program": "our DFT code", "energy_above_hull_meV_per_atom": 17, "magnetic_order": "none"}, "notes_on_the_results": {"notes": ["As the Fermi level rises through the gap, the defect's charge goes from 0 to −1, then −2. (0/−1) lies 0.77 eV above the valence-band top and 2.12 eV below the conduction-band bottom. (−1/−2) lies 2.82 eV above the valence-band top and 0.08 eV below the conduction-band bottom. No positive state was found to be stable in the gap (though the crossing (+1/0) lies only 0.12 eV inside the valence band).", "Counting from the valence-band top, the study from r²SCAN+rVV10's energies, in the same gap, has (+1/0) at 0.13 eV; (0/−1) at 1.07 eV.", "At a charge of −2, with four unpaired electrons and 94% of the atoms' spin on one Fe, it has 1 S at 2.31 Å, 3 Se at 2.45 Å and 1 Si at 2.75 Å, where Si had 1 S at 2.14 Å, 3 Se at 2.28 Å and 1 Si at 2.84 Å. At a charge of −1, with five unpaired electrons and 86% of the atoms' spin on one Fe, it has 1 S at 2.27 Å and 3 Se at 2.40 Å, where Si had 1 S at 2.14 Å and 3 Se at 2.28 Å. At a charge of 0, with four unpaired electrons and 93% of the atoms' spin on one Fe, it has 1 S at 2.21 Å and 3 Se at 2.33 Å, where Si had 1 S at 2.14 Å and 3 Se at 2.28 Å.", "In HSE06 some of the charge is in a band at a charge of +2, so that state is left out.", "At a charge of +2 and 0 at least one starting structure didn't settle, or rearranged the whole cell, and is left out. Where Fe has a partly filled d or f shell, its levels are less sure, since its structures and spins come from semilocal functionals, and a hybrid too can misplace such a shell. That near the conduction-band bottom, and at so high a charge, (−1/−2) may not lie in the gap at all, given the error of the correction for the cell's size.", "HSE06 often makes so wide a gap too narrow, by a few tenths of an eV or, in the widest, by over 2 eV, so levels may lie further from one edge or both than is given, and one just inside the true gap may be missed."]}, "run_times": {"this_property": ["Our DFT code, r²SCAN single point, 2 runs (6 atoms): 9 s (60 k-points) and 13 s (245 k-points) on 4 vCPUs (AMD EPYC).", "Our DFT code, r²SCAN single point with band energies, 3 runs (6 atoms): from 8 s (60 k-points, bands at 15 k-points) to 16 s (60 k-points, bands at 118 k-points) on 4 vCPUs (AMD EPYC), summing to 36 s.", "Our DFT code, HSE06 single point with band energies (6 atoms, 60 k-points, bands at 3 k-points): 42 s on 16 vCPUs (AMD EPYC).", "Our DFT code, r²SCAN DFPT Γ-point phonons, permittivity and Born charges with their ground state (6 atoms, 120 k-points, further k-points of its own for the field's response): 22 s on 16 vCPUs (AMD EPYC).", "pydefect, finite-size charge corrections, 48 runs: 2 to 3 s each on 4 vCPUs, summing to 1.7 min.", "Its runs, timed or not, include those on the perfect crystal, and the semilocal search for the defect's structures."]}}